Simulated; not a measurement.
{"formula": "La5S8", "space_group": "I-4", "property": "electric field gradients and quadrupole couplings", "method": {"name": "r²SCAN+rVV10", "program": "dft", "known_error": "In our tests on 74 crystals, none a known magnet or with a U, 83 quadrupole couplings lay typically 10% from the measured ones, but small ones can be far off, and in four salts with nearly degenerate d orbitals Fe's Mössbauer splittings were mostly 1.6 to 3 times too large."}, "notes": ["The gradients are for atoms at rest. Vzz is the tensor's principal value of largest size. A coupling is the size of eQVzz/h, for the isotope's tabulated quadrupole moment Q (Stone, IAEA, INDC(NDS)-0833, 2021). A site's number counts its element's sites in the structure's order.", "The gradients are those of the magnetic state, whose order, uneven filling of the orbitals or slight distortion can give a site a gradient or an asymmetry that the structure's symmetry forbids. Where it makes a site's atoms differ, the largest is given. An NQR line leaves out the hyperfine field of that order, which would split it."], "caution": "Some of these results are doubtful; see the notes after them.", "structure": {"cell": {"a": 8.729, "c": 8.704}, "sites": [["La", "2a", 0, 0, 0], ["La", "8g", 0.132, 0.2535, 0.3843], ["S", "8g", 0.0699, 0.1599, 0.7017], ["S", "8g", 0.0811, 0.3183, 0.0635]], "relaxed_in": "r²SCAN+rVV10", "starting_structure": "a calculated one from the Materials Project"}, "values": {"sites": {"La1": {"Vzz_1e21_V_per_m2": -0.47, "asymmetry": 0.0, "Vzz_axis": "along c", "isotope": "139La", "quadrupole_coupling_size_MHz": 2.36, "highest_NQR_line_MHz": 0.505}, "La2": {"Vzz_1e21_V_per_m2": 7.19, "asymmetry": 0.39, "Vzz_axis": "at 88° to its shortest bond (to S)", "isotope": "139La", "quadrupole_coupling_size_MHz": 35.8, "highest_NQR_line_MHz": 7.55}, "S1": {"Vzz_1e21_V_per_m2": 4.58, "asymmetry": 0.35, "isotope": "33S", "quadrupole_coupling_size_MHz": 7.68, "highest_NQR_line_MHz": 3.92}, "S2": {"Vzz_1e21_V_per_m2": -2.13, "asymmetry": 0.21, "isotope": "33S", "quadrupole_coupling_size_MHz": 3.58, "highest_NQR_line_MHz": 1.8}}}, "ground_state": {"method": "r²SCAN+rVV10", "program": "dft", "energy_above_hull_meV_per_atom": 117, "magnetic_order": "ferromagnetic", "kind_of_order_is_decided_in_this_method": false}, "notes_on_the_results": {"notes": ["At S1 and S2, a coarser mesh of k-points may change the gradient by up to a quarter, or by 0.04 × 10²¹ V/m² where it is small.", "The remaining notes are on the crystal's structure and ground state.", "Learned potentials relaxed some other structures of this formula and put them higher, and DFT didn't calculate them, so one may still be lower.", "The magnetic order is undecided, since the lowest states are too close to rank with confidence. DFT often gives a metal weak moments that the real one lacks, so this one's may not be real."]}, "run_times": {"this_property": ["r²SCAN+rVV10 single point with electric field gradients, 2 runs (13 atoms, spin-polarised): 49 s (256 k-points) and 70 s (576 k-points) on 16 vCPUs (AMD EPYC)."]}}